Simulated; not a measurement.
{"formula": "K2TiO3", "space_group": "Cmcm", "property": "point defect", "of": {"defect": "Nb on Ti's site"}, "method": {"name": "r²SCAN supercell at one k-point, searched from several starting structures in PBEsol, relaxed in VASP, given its energies by single points in our DFT code, corrected for its size, and set against HSE06's band edges", "program": "VASP 6.6.1 for the supercells' structures, with our DFT code for their energies, our DFT code for the band edges and the permittivity, and pydefect 0.10.1 for the correction", "known_error": "Twenty donors' levels were 0.15 eV from measured ones on average, but the seven deeper than 0.1 eV were 0.4 off and the worst 1.4; formation energies were 0.5 eV off for Schottky and Frenkel pairs, nearly all in halides, and a like calculation of neutral oxygen vacancies was 0.8 eV off. All those tests but the oxygen vacancies' had VASP's energies for the supercells, and not our DFT code's. The cells weren't relaxed again in our DFT code, which would usually change the energies only slightly. A capture's relaxation and emission peak are more sensitive to that."}, "notes": ["Charges from +1 to −1 were calculated, in a supercell of 72 atoms whose images lie 10.0 Å apart. There, at one mean-value k-point, away from Γ, VASP relaxed ten defect structures with PBEsol, and then, with r²SCAN, the best at each charge that the defect held. A relaxation stops, often at its first step in the second functional, once it is predicted to gain under 4 meV more in the first or 8 meV in the second, and that gain is counted. One that runs out of steps may have up to 50 meV left. The size correction (after Kumagai and Oba) uses a static permittivity of 7 to 24 by axis.", "Where Nb has a partly filled d or f shell, its levels are less sure, since r²SCAN misplaces such a shell.", "Each charge's spin was chosen at a k-point that splits degenerate levels, and in PBEsol unless another came close there, so a higher one may be the true one. Only the nearest neighbours are listed, so longer bonds may be left out. In such a compound of Ti, HSE06's gap may be too wide as well as too narrow, and the levels' depths err with it. The edges' error also passes into the formation energies of charged states, and of those with a shallow or localised carrier.", "The remaining notes are on the crystal's structure and ground state.", "In a wide-gap oxide of Ti, V, Nb, Ta, Mo or W, the gap in r²SCAN is typically 0 to 15% below the measured edge of absorption, by our tests."], "caution": "Some of these results are doubtful; see the notes after them.", "structure": {"cell": {"a": 10.029, "b": 6.955, "c": 5.446}, "sites": [["K", "8g", 0.1624, 0.1482, 0.25], ["Ti", "4c", 0, 0.5852, 0.25], ["O", "4c", 0, 0.8379, 0.25], ["O", "8e", 0.3737, 0, 0]], "relaxed_in": "r²SCAN", "starting_structure": "a calculated one from the Materials Project"}, "values": {"host_band_gap_eV": 5.19, "stable_charges": [1, 0], "further_charges_may_be_stable": true, "transition_levels": [{"charges": "+1/0", "above_valence_band_eV": 4.16, "below_conduction_band_eV": 1.03}], "formation_energy_with_fermi_level_at_valence_band_top_eV": {"+1": -3.51, "0": 0.65}, "formation_energy_with_fermi_level_in_mid_gap_eV": -0.92, "growth_for_these_energies": {"favours_the_defect": "most", "chemical_potentials_from_elements_at_0_K_eV": {"Nb": 0.0, "Ti": -1.67}, "in_equilibrium_with": ["elemental Nb", "solid K₃NbO₄ (structure by analogy)", "solid K₂Nb₃O₆ (structure by analogy)"]}, "unpaired_electrons": {"+1": 0, "0": 1}, "capture_of_a_carrier": {"charge_before": 0, "captures": "hole", "zero_phonon_line_eV": 4.16, "relaxation_energy_eV": 0.98, "mean_phonon_energy_meV": 77, "huang_rhys_factor": 12.7, "classical_barrier_to_nonradiative_capture_eV": 2.56, "emission_peak_if_radiative_eV": 3.17, "emission_width_at_300_K_eV": 0.68}}, "ground_state": {"method": "r²SCAN", "program": "our DFT code", "energy_above_hull_meV_per_atom": 0, "magnetic_order": "none"}, "notes_on_the_results": {"notes": ["Aligned by the mean electrostatic potential, HSE06's valence-band top lies 0.69 eV below r²SCAN's, and its conduction-band bottom 0.54 eV above r²SCAN's, whose gap is 3.96 eV with the supercell's settings. Unless it is said below, a deep level stays put while those edges move, so its depth changes by that edge's shift.", "The formation energies and levels are from single points in our DFT code with r²SCAN, at the same k-point, on the structures that VASP relaxed: the perfect cell's and the defect's at charges of +1, 0 and −1. The elements' energies are our DFT code's too, as the chemical potentials are. The structures, the spins, the orbitals that decide which states count and the relaxation that follows a capture are VASP's. So are r²SCAN's own gap and band edges above, and the energy by which the perfect crystal traps a carrier, which therefore compares only roughly with the energies here.", "At a charge of +1, it has 5 O at 1.83 to 1.98 Å, where Ti had 5 O at 1.76 to 1.95 Å. At a charge of 0, with one unpaired electron and 70% of the atoms' spin on one Nb, it has 5 O at 1.84 to 2.05 Å, where Ti had 5 O at 1.76 to 1.95 Å. At a charge of −1, it has 5 O at 1.85 to 2.05 Å, where Ti had 5 O at 1.76 to 1.95 Å.", "At a charge of 0 the defect can capture a hole from the valence-band top, which frees 4.16 eV. The atoms then move, by 1.4 amu^½ Å in mass-weighted distance, and give 0.98 eV to phonons, so the emission peaks at 3.17 eV. Of that relaxation, 0.42 eV is the correction for the cell's size, mostly for the ions' polarisation beyond it. The motion and its forces are only those within the cell. By the forces that set off that motion, the phonons' mean energy is 77 meV, and so the Huang–Rhys factor is 13. That makes the band 0.65 eV wide at half its height in the cold, and 0.68 eV at 300 K. The two states' parabolas cross 2.6 eV up, which is the classical barrier to capture without light. Any error in HSE06's gap passes into these energies. Stiff modes rule the phonons' mean energy, so the Huang–Rhys factor is a lower bound. This isn't the light of a transition within Nb's own d or f shells, which wasn't calculated. The hole is taken from its band's edge, though by this method it first traps itself in this crystal, by 0.72 eV, which would lower the zero-phonon line by as much. In our tests in GaN, this method's emission peaks were 0.15 to 0.9 eV too low.", "At a charge of −1, but for the move of the conduction-band bottom to HSE06's, electrons are bound hardly more deeply than in the perfect crystal, if at all, and may lie on the host. So that charge isn't counted. Whether a charge more negative than 0 is stable isn't known, since that turns on an energy that this method can't give.", "These numbers aren't settled, and are only for information. With the Fermi level at the valence-band top, the formation energy came out at 5.65 eV at a charge of −1. Counted from the valence-band top, the runs put the level (0/−1) at 5.01 eV.", "O₂ is taken as no richer than at 1000 K and 1 bar, and all else is at 0 K. With the Fermi level less than 3.51 eV above the valence-band top its energy is below zero, so it would form until it had pushed the Fermi level back."]}, "run_times": {"this_property": ["Our DFT code, r²SCAN single point (12 atoms, 75 k-points): 8 s on 4 vCPUs (AMD EPYC).", "Our DFT code, HSE06 single point with band energies (12 atoms, 36 k-points, bands at 2 k-points): 36 s on 16 vCPUs (AMD EPYC).", "Our DFT code, r²SCAN single point with band energies (12 atoms, 90 k-points, bands at 4 k-points): 8 s on 4 vCPUs (AMD EPYC).", "Our DFT code, r²SCAN DFPT Γ-point phonons, permittivity and Born charges with their ground state (12 atoms, 75 k-points, further k-points of its own for the field's response): 27 s on 16 vCPUs (AMD EPYC).", "pydefect, finite-size charge corrections, 12 runs: 2 to 4 s each on 4 vCPUs (Intel Xeon), summing to 32 s.", "Our DFT code, r²SCAN single point, 4 runs (72 atoms, 1 k-point): from 32 s to 73 s (both of those: charged cell) on 4 vCPUs (Intel Xeon), summing to 3.6 min.", "Its runs, timed or not, include those on the perfect crystal, and any on an element, but not those behind its hull of competing phases."]}}